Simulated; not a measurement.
{"formula": "Li3TaO4", "space_group": "Pmn2_1", "property": "Pockels effect", "method": {"name": "r²SCAN perturbation theory for χ⁽²⁾, the Raman tensors, the Born charges and the vibrations at Γ, in a clamped cell at 0 K and at low optical frequency", "program": "The DFT code, with our own scripts for combining those by Veithen, Gonze and Ghosez's formula", "known_error": "In our tests on ten bulk crystals with gaps over 1.5 eV in r²SCAN, a main entry was typically 16% from the measured one and 0.6 to 1.3 times it, but three or four times off against films of AlN and GaN, and other entries were rougher."}, "notes": ["r is in Voigt's notation, with x, y and z along a, b and c. Symmetry gives the entries that aren't listed, and all change sign in the inverted crystal.", "Each largest value is over all polarisations of the light and directions of the field. The field's sense, which isn't given, is the one that makes r positive, and its parts' signs follow that.", "A field E changes the refractive index n by −n³rE/2.", "The values leave out spin–orbit coupling.", "The remaining notes are on the crystal's structure and ground state.", "In a wide-gap oxide of Ti, V, Nb, Ta, Mo or W, the gap in r²SCAN is typically 0 to 15% below the measured edge of absorption, by our tests."], "caution": "The crystal's structure or ground state is in some doubt; see the notes after the results.", "values": {"largest_r_pm_per_V": 1.26, "largest_n3r_pm_per_V": 6.84, "largest_n3r_over_the_permittivity_along_the_field_pm_per_V": 0.99, "of_the_largest_r": {"light_polarised": "along c", "field": "along c", "electrons_part_pm_per_V": -0.15, "ions_part_pm_per_V": 1.41, "clamped_permittivity_along_the_field": 6.9, "vibrations_that_give_most": [{"frequency_cm-1": 707, "part_pm_per_V": 0.98, "kinetic_energy": "90% on O"}, {"frequency_cm-1": 408, "part_pm_per_V": 0.45, "kinetic_energy": "69% on Li and 31% on O"}]}, "r_pm_per_V": {"r33": 1.26, "r13": 0.49, "r51": 0.38, "r42": 0.35, "r23": 0.16}, "electrons_parts_pm_per_V": {"r33": -0.15, "r13": 0.39, "r51": 0.37, "r42": 0.37, "r23": 0.4}, "ions_parts_pm_per_V": {"r33": 1.41, "r13": 0.1, "r51": 0.01, "r42": -0.03, "r23": -0.24}, "refractive_indices_for_light_polarised": {"along a": 1.719, "along b": 1.7, "along c": 1.756}}, "structure": {"cell": {"a": 6.51, "b": 5.605, "c": 4.895}, "sites": [["Li", "2a", 0, 0.187, 0], ["Li", "4b", 0.2456, 0.3397, 0.4984], ["Ta", "2a", 0, 0.8366, 0.5053], ["O", "2a", 0, 0.1542, 0.3977], ["O", "2a", 0, 0.8344, 0.8848], ["O", "4b", 0.2355, 0.6758, 0.3968]], "relaxed_in": "r²SCAN", "starting_structure": "a calculated one from the Alexandria database"}, "ground_state": {"method": "r²SCAN", "program": "dft", "energy_above_hull_meV_per_atom": 42, "magnetic_order": "none"}, "notes_on_the_results": {"notes": ["The electrons' response keeps r²SCAN's own gap, which is about 6.1 eV on its k-mesh, though a mesh can miss the band edges. The cell is clamped, as above its acoustic resonances, so the part that a piezoelectric strain adds is left out.", "The product n³r is largest for about the same light and field as r.", "The ratio of n³r to the clamped permittivity along the field is largest for about the same light and field as r.", "The remaining notes are on the crystal's structure and ground state.", "The crystal lies 42 meV per atom above another structure of this formula, a measured one (COD 2202041) in space group C2/c."]}, "run_times": {"this_property": ["r²SCAN DFPT Raman tensors and χ⁽²⁾ with their ground state (16 atoms, 36 k-points, 48-point k-mesh for the density and further k-points of its own for the field's response): 46 s on 16 vCPUs (AMD EPYC).", "r²SCAN DFPT Γ-point phonons, permittivity and Born charges with their ground state (16 atoms, 48 k-points, further k-points of its own for the field's response): 25 s on 16 vCPUs (Intel Xeon).", "Together these used 19 vCPU-minutes."]}}